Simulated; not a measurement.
{"subject": "Segregation of Ag in place of Cu to the (211) twin boundary of CuAl2 (θ phase)", "series": ["Guests in place of Cu at the (211) twin boundary of CuAl2 (θ phase), in which the guest changes", "Ag in place of Cu at the grain boundaries of CuAl2 (θ phase), in which the boundary changes"], "method": "Plane-wave PAW r²SCAN, at a cutoff of 450 eV, with no spin–orbit coupling, zero-point energy or entropy. The periodic cell has 144 sites and one guest for every 0.74 nm² of the boundary, 8.4 Å from its images. Its size is fixed, and its second boundary, whose atoms are held, is 14.1 Å away. The learned potential PET-MAD proposed forms at the boundary from 43 starts. r²SCAN relaxed 6 of those forms, mostly the likeliest to be lowest. The perfect crystal, in a cell of 96 sites, was searched likewise. Throughout, the perfect crystal included, the guest replaces one Cu atom. It may prefer another sort of site, which isn't compared here. A guest beside a vacancy wasn't tried, and a large one may lie lower there. Relaxations ran to 0.015 eV/Å, looser than the program's default, on 5 k-points with a Gaussian smearing of 0.25 eV. Each energy is a single point on 27 k-points, at a smearing of 0.15 eV, with a search for lower electronic states, extrapolated to no smearing. In those the program solves a few k-points and interpolates to the rest, which isn't its default, and the search's trials take a coarser mesh. The other cells' meshes are about as dense. The other methods are such single points on r²SCAN's lowest structures, scaled to their own volume of CuAl2: PBEsol (360 eV, lengths × 1.0011) and RPBE (360 eV, lengths × 1.0199). Neighbours are an element's atoms up to 1.25 times as far as its nearest. A Bader charge is left out where the program warned that the basins are ill-defined. A segregation energy is a form's energy less that of the guest's lowest form in the perfect crystal, so a negative one means that the boundary binds it. Whether the guest would dissolve or precipitate isn't tested.", "known_errors": "In our tests on 6 cases in conducting compounds, twice the area moved the lowest segregation energy by 0.03 eV on average (3% of the mean size, and at most 0.05 eV), and the change in the work of separation by 0.02 eV on average (2% of the mean size, and at most 0.03 eV). Harder searches on other potentials found a form over 0.05 eV lower, in the bulk or at the boundary, in 1 of 20 random cases, and on the faces in 1 of 20. The wider cells were of NiAl, RuAl and TiN, the searches were in those, ZrN and TaN, and neither had a silicide or an antisite.", "lab_check": "Too few measurements could be compared to pass or fail our segregation energies in conducting compounds. Against the only one, a loosely measured free energy in NiAl, r²SCAN bound the guest too strongly, by 438% of the measured size.", "clean_boundary": {"method": "r²SCAN", "crystal": "θ phase", "disorientation_deg": 68.16, "energy_J_m2": 0.283, "excess_volume_A": -0.0, "work_of_separation_J_m2": 2.2, "roomiest_hole_radius_A": 2.11, "roomiest_hole_radius_in_the_bulk_A": 1.85, "repeat_in_coincidence_cells": 1, "found_by": "A search of 873 trials on interatomic potentials, ranked by the learned PET-MAD, varied the grains' slide, the boundary's number of atoms and its repeat, at the crystal's composition. r²SCAN relaxed the lowest candidates, and this is the lowest of those that ended soundly, or the simplest that ties with it."}, "in_the_perfect_crystal": [{"form": "in place of Cu", "r²SCAN": {"site_without_the_guest": {"neighbours": "2 Cu at a mean 2.40 Å and 8 Al at a mean 2.56 Å", "Voronoi_volume_A3": 12.1}, "guest_to_neighbours_A": {"Cu": [2.46, 2.46], "Al": [2.65, 2.65, 2.65, 2.65, 2.65, 2.65, 2.65, 2.65]}, "guest_Voronoi_volume_A3": 13.4, "largest_move_of_the_host_A": 0.1, "guest_Bader_charge_e": -2.2}}], "at_the_boundary": [{"form": "in place of Cu, 0.7 Å from the plane", "such_places_per_nm2": 2.71, "r²SCAN": {"site_without_the_guest": {"neighbours": "3 Cu at a mean 2.42 Å and 8 Al at a mean 2.67 Å", "Voronoi_volume_A3": 12.7}, "guest_to_neighbours_A": {"Cu": [2.46, 2.53, 2.55], "Al": [2.62, 2.65, 2.66, 2.68, 2.7, 2.77, 2.9, 3.13]}, "guest_Voronoi_volume_A3": 14.0, "largest_move_of_the_host_A": 0.16, "guest_Bader_charge_e": -1.51, "segregation_energy_eV": -0.17}}, {"form": "in place of Cu, 0.5 Å from the plane", "such_places_per_nm2": 2.71, "r²SCAN": {"site_without_the_guest": {"neighbours": "2 Cu at a mean 2.49 Å and 8 Al at a mean 2.55 Å", "Voronoi_volume_A3": 12.4}, "guest_to_neighbours_A": {"Cu": [2.54, 2.62], "Al": [2.57, 2.58, 2.58, 2.64, 2.67, 2.67, 2.67, 2.88]}, "guest_Voronoi_volume_A3": 14.0, "largest_move_of_the_host_A": 0.19, "guest_Bader_charge_e": -2.15, "segregation_energy_eV": -0.14}}, {"form": "in place of Cu, 1.8 Å from the plane (the roomiest site)", "such_places_per_nm2": 2.71, "r²SCAN": {"site_without_the_guest": {"neighbours": "2 Cu at a mean 2.42 Å and 8 Al at a mean 2.58 Å", "Voronoi_volume_A3": 12.7}, "guest_to_neighbours_A": {"Cu": [2.46, 2.55], "Al": [2.57, 2.6, 2.67, 2.68, 2.68, 2.71, 2.74, 2.78]}, "guest_Voronoi_volume_A3": 14.1, "largest_move_of_the_host_A": 0.15, "segregation_energy_eV": -0.12}}, {"form": "in place of Cu, 1.7 Å from the plane (the tightest site)", "such_places_per_nm2": 2.71, "r²SCAN": {"site_without_the_guest": {"neighbours": "3 Cu at a mean 2.48 Å and 7 Al at a mean 2.52 Å", "Voronoi_volume_A3": 11.9}, "guest_to_neighbours_A": {"Cu": [2.49, 2.56, 2.6], "Al": [2.57, 2.58, 2.6, 2.63, 2.64, 2.65, 2.72]}, "guest_Voronoi_volume_A3": 13.4, "largest_move_of_the_host_A": 0.16, "guest_Bader_charge_e": -1.97, "segregation_energy_eV": -0.01}}, {"form": "in place of Cu, 2.8 Å from the plane", "such_places_per_nm2": 2.71, "r²SCAN": {"site_without_the_guest": {"neighbours": "2 Cu at a mean 2.40 Å and 8 Al at a mean 2.55 Å", "Voronoi_volume_A3": 12.0}, "guest_to_neighbours_A": {"Cu": [2.45, 2.5], "Al": [2.54, 2.58, 2.66, 2.66, 2.66, 2.67, 2.67, 2.68]}, "guest_Voronoi_volume_A3": 13.3, "largest_move_of_the_host_A": 0.12, "segregation_energy_eV": 0.06}}, {"form": "in place of Cu, 3.1 Å from the plane", "such_places_per_nm2": 2.71, "r²SCAN": {"site_without_the_guest": {"neighbours": "2 Cu at a mean 2.44 Å and 8 Al at a mean 2.53 Å", "Voronoi_volume_A3": 11.9}, "guest_to_neighbours_A": {"Cu": [2.49, 2.52], "Al": [2.55, 2.56, 2.61, 2.63, 2.65, 2.65, 2.66, 2.66]}, "guest_Voronoi_volume_A3": 13.2, "largest_move_of_the_host_A": 0.12, "segregation_energy_eV": 0.08}}], "lowest_form": {"segregation_energy_eV": {"r²SCAN": -0.17, "PBEsol": -0.14, "RPBE": -0.14}, "agreement": "The methods agree on the sign. In r²SCAN, PBEsol and RPBE the boundary binds the guest. They span 0.03 eV, or 18% of the largest."}, "cohesion": {"method": "The cell is parted at the weakest cut that was found for the clean boundary (others may be as weak) by 13 Å of vacuum, with a dipole correction, and relaxed. The change in the work of separation is the guest's energy on the faces less that in its lowest form at the boundary (Rice and Wang's measure), so a positive one strengthens it and a negative one embrittles it. This is ideal brittle parting, with no plasticity, and it matters only as far as the guest gathers there. r²SCAN relaxed 3 of the potential's forms on the faces.", "lab_check": "Too few measurements could be compared to pass or fail our changes to cohesion in conducting compounds. r²SCAN had the right sign for 0 of 2 guests that mechanical tests find to strengthen NiAl's boundaries, or for 2 of 2 with the guest left where the cut finds it. No other compound was checked.", "with_the_guest_in_its_lowest_form_on_or_just_under_either_face": {"form": "in place of Cu, 0.3 Å beyond the outermost plane of a face that ends in Al and Cu", "r²SCAN": {"site_without_the_guest": {"neighbours": "5 Al at a mean 2.48 Å and 1 Cu at a mean 2.40 Å"}, "guest_off_that_site_A": 0.34, "guest_to_neighbours_A": {"Al": [2.56, 2.63, 2.63, 2.75, 2.79], "Cu": [2.58]}, "largest_move_of_the_host_A": 0.17, "guest_Bader_charge_e": -1.18, "change_in_work_function_eV": -0.05, "segregation_energy_eV": -0.88}, "change_in_work_of_separation_eV_per_guest": {"r²SCAN": -0.71, "PBEsol": -0.6, "RPBE": -0.64}, "at_this_coverage": {"r²SCAN": {"J_m2": -0.15, "percent_of_the_clean_work": -7.0}}, "agreement": "The methods agree on the sign. In r²SCAN, PBEsol and RPBE it lowers the work of separation of the boundary. They span 0.11 eV, or 15% of the largest."}, "with_the_guest_left_where_that_cut_finds_it": "the same form"}, "structure": {"about": "The lowest form at the boundary, relaxed in r²SCAN, in Å, from the guest outwards. The boundary is normal to z.", "cell": [[6.84, -4.802, 0.0], [1.689, 9.603, 0.0], [0.0, 0.0, 28.107]], "atoms": "Ag 0.00 0.00 0.00; Cu 1.57 -1.47 1.20; Cu -1.68 1.44 -1.22; Cu -0.12 -0.21 -2.54; Al -2.40 0.23 1.01; Al 0.03 0.06 2.65; Al -0.05 2.55 0.76; Al 2.46 0.91 0.56; Al -0.92 -2.40 0.83; Al 2.21 -0.69 -1.52; Al 0.68 2.09 -1.89; Al -2.37 -0.96 -1.79; Al -0.09 -2.74 -1.79; Al -2.98 2.87 0.31; Cu 1.40 -1.77 -3.54; Al 1.50 -3.88 0.61; Cu 2.37 3.35 1.11; Al 1.52 2.20 3.30; Cu -2.33 0.36 3.56; Al -1.51 2.68 2.97; Al 0.68 -2.62 3.33; Al -3.83 -1.93 0.29; Al 3.01 -0.49 3.03; Al -1.62 1.33 -3.77; Cu -2.46 -3.39 -1.18; Al -2.38 -2.11 2.99; Al -1.54 3.87 -1.76; Al 3.73 1.49 -2.10; Al 1.42 0.72 -4.25; Al -0.96 -1.39 -4.53; Cu -0.82 -4.77 -0.01; Cu 3.00 -2.99 2.38; Cu 3.84 1.83 2.36; Al 2.85 -3.37 -2.10; Cu -0.83 -1.11 4.73; Cu 2.24 3.05 -3.54; Cu 0.72 4.60 -2.47; Al -1.47 5.05 1.00; Al -0.82 -4.75 2.56; Al 1.51 -0.25 5.25; Al -0.83 1.37 5.36; Al -2.46 -3.48 -3.75; Al -0.11 3.44 -4.52; Al -3.92 -0.88 -4.05; Al 1.27 -5.51 -1.44; Al 0.56 -4.08 -4.24; Cu 0.03 3.71 4.71; Cu 3.75 1.59 -4.68; Cu 2.90 -3.22 -4.69; Cu -2.45 0.15 -5.89; Al -3.06 3.92 -4.04; Cu -1.48 5.16 3.54; Cu 0.67 -2.58 5.88; Cu 1.52 2.23 5.86; Al 2.15 -5.30 3.01; Al 3.02 -2.91 4.93; Al 1.41 -1.68 -6.10; Al -0.11 1.00 -6.43; Al 3.86 1.89 4.91; Al -3.18 -0.79 5.66; Al -1.68 -3.44 5.36; Al 2.25 3.12 -6.09; Cu -0.94 -1.33 -7.05; Al 0.67 -5.05 5.24; Al -2.33 4.02 5.65; Al -0.82 -1.02 7.27; Al -2.44 2.62 -6.49; Al 2.89 0.45 -6.82; Al -0.96 -3.80 -6.43; Al -3.29 -2.19 -6.49; Cu 3.01 0.76 7.03; Cu -1.61 4.95 -5.88; Cu -0.10 3.47 -7.05; Al 0.67 1.11 8.00; Al -2.33 1.62 7.60; Al 2.18 -1.57 7.66; Al 0.02 3.78 7.26; Al 2.05 -4.35 -6.83; Cu 2.17 -4.05 7.04; Cu 1.40 2.00 -8.22; Cu 0.56 -2.80 -8.22; Al -2.43 0.21 -8.43; Al -0.18 -3.69 8.00; Cu -3.17 -0.72 8.21; Al 3.03 3.23 7.65; Al 0.56 -0.32 -8.85; Al 2.91 -1.94 -8.72; Cu -2.32 4.09 8.20; Al -0.94 2.33 -9.16; Al -1.79 -2.47 -9.16; Cu -1.68 -2.15 9.41; Cu -0.83 2.65 9.41; Cu 2.89 0.52 -9.37; Al -1.59 5.02 -8.43; Al 0.66 -1.28 9.84; Al -1.48 6.42 7.60; Al 3.02 0.81 9.56; Al -1.71 0.32 10.05; Al -0.29 -5.13 -8.85; Cu 2.05 -4.28 -9.38; Al 1.50 3.52 9.84; Al 2.18 -3.99 9.57; Cu 0.67 1.20 10.55; Al 1.40 2.02 -10.77; Cu -3.28 -0.94 -10.54; Al -0.93 -0.08 -11.06; Al 0.55 -2.78 -10.77; Cu -0.17 -3.60 10.55; Al -3.16 2.92 10.32; Al 2.07 -6.75 -8.72; Al -4.01 -1.89 10.33; Al -0.86 5.12 10.05; Cu -2.43 3.87 -10.53; Al -3.23 1.54 -11.10; Al 2.06 -0.64 -11.51; Cu 2.19 -0.35 11.60; Cu -0.91 2.40 -11.71; Al -0.08 4.72 -11.07; Cu -1.76 -2.40 -11.72; Al -1.65 -2.02 11.98; Al -0.81 2.78 11.98; Al 1.31 -2.61 12.26; Al -0.06 0.13 12.62; Al 2.16 2.20 12.26; Al -3.26 0.39 12.32; Cu 1.35 -5.15 11.60; Al 1.21 -5.44 -11.51; Cu 0.55 0.86 -12.95; Al -2.39 6.34 -11.10; Al -0.90 -4.67 12.62; Al -3.28 -0.81 -13.07; Al -0.26 -1.51 -13.45; Cu -0.29 -3.94 -12.95; Cu -3.15 2.82 12.88; Al -2.41 5.19 12.32; Cu -3.99 -1.98 12.88; Al 2.98 1.74 -13.27; Al 2.14 -3.06 -13.27; Al 0.59 3.29 -13.45; Al -2.44 3.99 -13.07; Al -1.78 1.36 -13.75; Cu 2.07 -0.61 14.05; Al -2.62 -3.44 -13.75; Cu 1.22 -5.41 14.05"}, "run_times": ["relaxations with the learned potential PET-MAD, which propose the guest's sites, 3 runs (96 to 144 atoms): 85 to 159 s each on 16 vCPUs (AMD EPYC, Intel Xeon).", "r²SCAN relaxation, 15 runs (96 to 144 atoms): 70 to 570 s each on 8 vCPUs (AMD EPYC, Intel Xeon).", "r²SCAN single point, with a search for lower electronic states, in the DFT code, 2 runs (96 atoms): 375 to 560 s each on 8 vCPUs (AMD EPYC).", "PBEsol stresses of the perfect crystal, for its lattice, in the DFT code (6 atoms): 51 s on 16 vCPUs (AMD EPYC).", "PBEsol single point, with a search for lower electronic states, in the DFT code, 2 runs (96 atoms): 139 to 158 s each on 8 vCPUs (AMD EPYC).", "RPBE stresses of the perfect crystal, for its lattice, in the DFT code (6 atoms): 49 s on 16 vCPUs (AMD EPYC).", "RPBE single point, with a search for lower electronic states, in the DFT code, 2 runs (96 atoms): 138 to 201 s each on 8 vCPUs (AMD EPYC, Intel Xeon).", "r²SCAN single point, with a search for lower electronic states, in the DFT code (144 atoms): 36 s on one H100.", "r²SCAN single point, with a search for lower electronic states, in the DFT code, 7 runs (144 atoms): 440 to 1,312 s each on 16 vCPUs (AMD EPYC, Intel Xeon).", "PBEsol single point, with a search for lower electronic states, in the DFT code, 2 runs (144 atoms): 206 to 284 s each on 16 vCPUs (AMD EPYC, Intel Xeon).", "PBEsol single point, with a search for lower electronic states, in the DFT code (144 atoms): 15 s on one H200.", "RPBE single point, with a search for lower electronic states, in the DFT code, 2 runs (144 atoms): 316 to 486 s each on 16 vCPUs (Intel Xeon).", "RPBE single point, with a search for lower electronic states, in the DFT code (144 atoms): 18 s on one H200.", "r²SCAN single point, with a search for lower electronic states, in the DFT code (144 atoms): 44 s on one H200.", "PBEsol single point, with a search for lower electronic states, in the DFT code (144 atoms): 22 s on one H100.", "RPBE single point, with a search for lower electronic states, in the DFT code (144 atoms): 27 s on one H100."]}